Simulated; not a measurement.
{"formula": "BaAg2GaF8", "space_group": "P-1", "property": "band gap", "method": {"name": "HSE06, without phonons or spin–orbit coupling", "program": "dft", "known_error": "We have no test on such magnets, and in our tests on 44 magnetic insulators of 3d metals HSE06 missed the measured gap by 0.7 eV on average."}, "notes": ["Whether the gap is direct is judged in the zone of the magnetic cell, which is twice as large as the crystal's primitive cell and folds its bands.", "The remaining notes are on the crystal's structure and ground state.", "r²SCAN can choose the wrong magnetic order, or give one to a crystal that really has none."], "caution": "The crystal's structure or ground state is in some doubt; see the notes after the results.", "structure": {"cell": {"a": 4.735, "b": 5.32, "c": 7.274, "alpha": 99.31, "beta": 94.76, "gamma": 90.19}, "sites": [["Ag", "2i", 0.4461, 0.4751, 0.7384], ["Ba", "1a", 0, 0, 0], ["Ga", "1b", 0, 0, 0.5], ["F", "2i", 0.1003, 0.7563, 0.292], ["F", "2i", 0.1949, 0.8284, 0.6783], ["F", "2i", 0.3125, 0.2162, 0.4824], ["F", "2i", 0.4765, 0.2619, -0.0019]], "relaxed_in": "r²SCAN", "starting_structure": "a calculated one from the Alexandria database"}, "values": {"band_gap_eV": 0.78, "gap_type": "indirect", "least_direct_gap_eV": 0.81, "sizes_of_the_largest_moments_within_atomic_spheres_μB": {"Ag": 0.33, "F": 0.11}}, "ground_state": {"method": "r²SCAN", "program": "dft", "energy_above_hull_meV_per_atom": 77, "band_gap_eV": 0.32, "magnetic_order": "antiferromagnetic", "kind_of_order_is_decided_in_this_method": false}, "notes_on_the_results": {"notes": ["The remaining notes are on the crystal's structure and ground state.", "Started from a learned potential's guess instead, DFT relaxes the crystal into another form, with space group P-1 and 13.76 Å³ per atom, which is 10 meV per atom lower, and which the energy above the hull doesn't count.", "The magnetic order is undecided, since the lowest states are too close to rank with confidence.", "The gap depends on the order: in r²SCAN and on the same k-points, another state, with a net moment of 1.0 μB per formula unit, has a gap that is 0.13 eV narrower."]}, "run_times": {"this_property": ["HSE06 single point with band energies (24 atoms, 30 k-points, bands at 7 k-points, spin-polarised): 2.5 min on 16 vCPUs (AMD EPYC).", "PBEsol+U single point, 2 runs (24 atoms, 8 k-points, spin-polarised): 13 to 17 s each on 4 vCPUs (AMD EPYC).", "PBEsol+U search for the lowest filling of the orbitals (24 atoms, 8 k-points, spin-polarised, light settings): 25 s on 4 vCPUs (AMD EPYC).", "HSE06 single point with band energies (24 atoms, 30 k-points, bands at 7 k-points, spin-polarised): 14 min on 16 vCPUs (AMD EPYC).", "Together these used 4.6 vCPU-hours."]}}